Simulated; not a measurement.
{"material": "amorphous SiO₂/largely crystalline HfO₂ with an oxide layer of 75% Sm and 25% Ta", "family": "dipole layers between amorphous silica and largely crystalline hafnia", "design": {"dopant": "Sm", "codopant": "Ta", "share": 25}, "added_cations_1e14_per_cm2": {"Sm": 5.44, "Ta": 1.81}, "method": "Learned potentials made this structure. NEP89 quenched the two films, and PET-MAD relaxed them, and then, with every mass set to 25 u, melted the middle of the stack at 5000 K, held it at 3200 K for 4.5 ps, cooled it to 1400 K in 9 ps and then to 100 K, and relaxed it. r²SCAN in our DFT code at 500 eV (PAW, Γ point, dipole correction) then relaxed it for up to 12 steps, towards 0.12 eV/Å. Atoms tagged 0 stayed where the potentials put them, and those tagged 2 moved as one body. The undoped stacks' and crystalline oxides' values were calculated beforehand in our DFT code, with the same PAW files. A threshold shift is the vacuum step of a blank, which is the same stack with a layer of HfO₂, less this stack's. The learned potential is poor for open 4f shells, so it melted Y in place of Sm, and only the DFT relaxation tells the two apart. There Sm is trivalent, with its 4f electrons held in the core, so their levels are left out of the gap.", "check_against_measurements": "This method missed its check: for six elements, differences between mean shifts were 0.32 V off, where 0.25 was allowed and predicting no change gives 0.44. That supports a large change's direction, and not its size. The other quantities are unchecked. No measured shift was compared for Sm.", "limits": "There is no silicon channel, gate metal or fixed charge, and the layer was put at the interface by hand. The potentials have no explicit long-range electrostatics. PET-MAD's energies favour large dipoles more than r²SCAN's do, so it probably exaggerates differences between layers. The slab's free faces can set its gap. The melt's height is fixed by an assumed volume for each oxide, which the added thickness mostly repeats.", "note": "This is one small glass. Its step scatters from glass to glass by 0.6 to 1.2 V, depending on the layer, so only the mean of many is a prediction. A state's shares are as our DFT code divides it among the atoms, and another division would give other shares.", "caution": "Some of these results are doubtful; see the notes after them.", "zero_of_the_shifts": "The blank only adds HfO₂ to HfO₂, which should shift nothing, yet its vacuum step lies 0.26 ± 0.05 V from that of the stack with no layer, for an unknown cause. So the zero of these shifts is unsure by about that much, and those from the blank were mostly more negative than the measured ones.", "threshold_shift_of_all_cells_V": {"mean": -0.351, "standard_error": 0.07, "cells": 128, "mean_from_the_stack_with_no_layer": -0.087}, "r2SCAN": {"vacuum_step_hafnia_less_silica_eV": -0.275, "slab_gap_eV": 4.025, "highest_filled_state_shares": {"O": 0.95, "Si": 0.0, "Hf": 0.05, "Sm": 0.0, "Ta": 0.0}, "lowest_empty_state_shares": {"O": 0.5, "Si": 0.05, "Hf": 0.13, "Sm": 0.25, "Ta": 0.07}, "threshold_shift_V": -1.652, "largest_force_left_eV_per_angstrom": 0.116, "dopants": {"Sm": {"effective_coordination_number": 4.84, "oxygen_bond_angstrom": 2.297, "share_of_its_oxygens_on_Si": 0.26, "share_of_its_oxygens_on_Hf": 0.65}, "Ta": {"effective_coordination_number": 4.93, "oxygen_bond_angstrom": 1.927, "share_of_its_oxygens_on_Si": 0.2, "share_of_its_oxygens_on_Hf": 0.6}}, "Si_O_Si_bridges": 44, "oxygens_on_one_Si": 8, "O_O_bonds": 0}, "structure_from_the_learned_potentials": {"cell_angstrom": [10.5, 10.5, 29.0], "elements": "O O O O Si O O Si Si Si O O Si O O O O Si Si O O O O O Si Si O Si O O O O O Si Si Si O Si Si Si Si O O O O O O Si O O O O O O O O O O Si Si Si O O Si O O Si O O O Si O O O O O Hf O O Hf O O O O Hf O O O O O O O Hf O Hf O Hf O O Hf O O Hf Hf Hf Hf O Hf Hf O O Hf O O Hf O O O O O O Hf Hf O Hf O O O O O Hf Hf Hf O O Hf O Hf O O Hf O O O O Sm O O Ta O O Sm O Sm O O Sm O O O Ta O O Sm O Sm", "tags": "1011010000011000100100010110010101111111100011011001010111101110100100012111122221221221111122111222111211122112121221212111211212122222122112221111111111111111111111", "positions_angstrom": [[2.255, 6.545, 10.189], [8.428, 9.501, 7.158], [1.344, 2.528, 9.265], [9.862, 6.717, 12.468], [6.46, 1.243, 5.681], [7.604, 6.565, 11.136], [7.334, 5.438, 5.398], [0.918, 10.482, 6.196], [5.293, 10.36, 7.926], [8.407, 6.592, 5.857], [3.147, 2.494, 5.764], [8.987, 4.377, 11.92], [6.608, 7.749, 10.638], [2.041, 4.934, 5.735], [6.105, 4.55, 7.648], [6.341, 0.931, 7.274], [5.177, 10.273, 9.521], [0.314, 2.493, 8.008], [7.405, 8.448, 7.853], [1.943, 9.844, 9.761], [0.814, 1.424, 6.918], [8.409, 8.034, 5.026], [5.873, 8.886, 7.465], [4.41, 5.009, 9.962], [0.693, 5.272, 6.602], [5.217, 10.161, 11.124], [5.487, 1.142, 11.646], [3.574, 0.929, 5.81], [9.287, 2.164, 8.401], [5.497, 2.826, 9.513], [3.861, 0.274, 7.285], [3.782, 9.675, 11.71], [2.281, 0.068, 5.298], [0.572, 9.471, 8.978], [1.193, 9.246, 13.889], [9.098, 5.867, 11.334], [7.826, 4.229, 14.304], [0.83, 6.557, 9.364], [9.155, 1.332, 9.801], [8.061, 3.463, 12.897], [2.24, 10.136, 11.321], [7.872, 6.982, 7.349], [10.147, 10.115, 5.247], [5.003, 0.852, 5.012], [6.275, 8.998, 11.705], [0.146, 8.002, 9.438], [0.218, 3.897, 7.267], [6.335, 2.241, 10.79], [2.053, 1.226, 11.52], [9.927, 5.966, 5.831], [1.153, 6.205, 7.83], [5.07, 7.332, 10.299], [7.592, 0.254, 5.021], [1.365, 9.13, 12.242], [3.555, 4.084, 7.775], [7.61, 1.372, 10.233], [3.59, 6.394, 12.317], [8.717, 2.03, 13.267], [1.135, 2.451, 10.907], [6.264, 4.364, 6.016], [3.827, 6.314, 10.708], [9.825, 10.388, 9.455], [10.146, 5.671, 10.07], [4.898, 4.13, 8.689], [10.071, 1.966, 10.973], [6.743, 2.852, 5.567], [3.355, 4.049, 6.15], [1.468, 3.808, 11.657], [0.94, 9.397, 7.4], [4.732, 4.597, 5.461], [8.635, 9.6, 5.549], [7.434, 8.459, 9.456], [4.57, 9.589, 22.173], [8.659, 5.188, 17.213], [5.661, 6.165, 18.073], [5.396, 0.594, 17.03], [7.999, 3.515, 16.172], [7.339, 0.842, 23.933], [2.041, 9.587, 21.967], [0.799, 2.589, 23.555], [7.338, 7.845, 23.944], [7.779, 7.886, 16.331], [7.338, 4.338, 23.939], [4.895, 4.343, 23.981], [4.681, 0.933, 18.853], [4.895, 7.837, 23.984], [4.574, 2.591, 22.168], [8.312, 8.01, 20.162], [8.573, 0.789, 20.264], [3.06, 5.842, 18.286], [0.735, 4.199, 20.224], [3.199, 0.828, 20.344], [6.044, 2.59, 23.562], [9.817, 9.588, 22.176], [4.573, 4.366, 17.879], [5.84, 2.979, 18.76], [7.394, 2.534, 19.882], [4.897, 0.841, 23.984], [7.29, 6.098, 21.984], [6.042, 9.589, 23.565], [0.166, 6.277, 18.848], [2.723, 7.877, 20.085], [6.959, 10.138, 16.059], [0.793, 6.09, 23.558], [2.049, 2.7, 19.781], [9.701, 0.603, 18.387], [8.733, 2.557, 18.218], [3.456, 7.839, 22.453], [6.038, 6.09, 23.565], [3.308, 4.327, 20.315], [6.082, 0.94, 20.246], [8.703, 7.841, 22.466], [3.415, 2.467, 18.309], [7.288, 9.591, 21.98], [9.814, 4.394, 18.744], [4.573, 6.091, 22.165], [10.151, 4.343, 23.986], [0.148, 9.25, 18.824], [2.092, 7.842, 23.931], [5.386, 9.237, 19.14], [9.819, 6.093, 22.172], [1.91, 5.9, 19.877], [7.125, 9.633, 19.933], [0.503, 0.227, 13.984], [3.459, 4.34, 22.45], [1.251, 4.717, 14.643], [0.302, 8.083, 14.514], [2.045, 2.592, 21.967], [3.029, 9.932, 18.028], [2.092, 4.336, 23.924], [1.876, 9.761, 19.721], [3.46, 0.84, 22.45], [8.706, 4.341, 22.465], [10.152, 0.841, 23.984], [9.821, 2.593, 22.172], [0.797, 9.587, 23.557], [0.798, 1.108, 19.523], [8.709, 0.84, 22.462], [2.092, 0.837, 23.921], [5.43, 9.857, 14.793], [6.36, 6.387, 16.108], [2.042, 6.096, 21.971], [10.15, 7.838, 23.988], [7.294, 2.595, 21.978], [7.692, 1.507, 15.827], [1.396, 5.6, 12.766], [3.364, 4.184, 16.295], [2.706, 9.183, 14.498], [9.522, 1.089, 14.794], [6.742, 3.311, 11.922], [4.677, 7.442, 15.97], [3.538, 0.184, 15.866], [0.94, 3.468, 17.804], [9.153, 7.713, 18.215], [8.482, 4.215, 20.274], [6.571, 6.962, 14.134], [4.139, 7.739, 18.155], [7.981, 9.913, 18.044], [8.358, 9.936, 14.518], [10.128, 0.378, 16.514], [1.674, 3.477, 15.972], [9.962, 2.844, 15.547], [6.103, 4.34, 16.352], [8.675, 7.825, 14.128], [2.277, 1.836, 15.399], [4.683, 8.063, 13.81]]}, "structure_after_r2SCAN": {"cell_angstrom": [10.5, 10.5, 29.0], "elements": "O O O O Si O O Si Si Si O O Si O O O O Si Si O O O O O Si Si O Si O O O O O Si Si Si O Si Si Si Si O O O O O O Si O O O O O O O O O O Si Si Si O O Si O O Si O O O Si O O O O O Hf O O Hf O O O O Hf O O O O O O O Hf O Hf O Hf O O Hf O O Hf Hf Hf Hf O Hf Hf O O Hf O O Hf O O O O O O Hf Hf O Hf O O O O O Hf Hf Hf O O Hf O Hf O O Hf O O O O Sm O O Ta O O Sm O Sm O O Sm O O O Ta O O Sm O Sm", "tags": "1011010000011000100100010110010101111111100011011001010111101110100100012111122221221221111122111222111211122112121221212111211212122222122112221111111111111111111111", "positions_angstrom": [[2.217, 6.559, 10.153], [8.428, 9.501, 7.158], [1.339, 2.532, 9.262], [9.733, 7.013, 12.252], [6.46, 1.243, 5.681], [7.46, 6.517, 11.031], [7.334, 5.438, 5.398], [0.918, 10.482, 6.196], [5.293, 10.36, 7.926], [8.407, 6.592, 5.857], [3.147, 2.494, 5.764], [9.033, 4.559, 12.014], [6.531, 7.77, 10.587], [2.041, 4.934, 5.735], [6.105, 4.55, 7.648], [6.341, 0.931, 7.274], [5.178, 10.31, 9.52], [0.314, 2.493, 8.008], [7.405, 8.448, 7.853], [1.949, 9.844, 9.768], [0.814, 1.424, 6.918], [8.409, 8.034, 5.026], [5.873, 8.886, 7.465], [4.418, 5.048, 9.936], [0.693, 5.272, 6.602], [5.219, 10.217, 11.123], [5.524, 1.188, 11.655], [3.574, 0.929, 5.81], [9.287, 2.164, 8.401], [5.479, 2.824, 9.501], [3.861, 0.274, 7.285], [3.779, 9.753, 11.71], [2.281, 0.068, 5.298], [0.576, 9.487, 8.983], [1.092, 9.357, 13.898], [9.014, 5.982, 11.259], [7.644, 4.353, 14.252], [0.79, 6.572, 9.343], [9.162, 1.354, 9.81], [8.025, 3.604, 12.879], [2.225, 10.181, 11.324], [7.872, 6.982, 7.349], [10.147, 10.115, 5.247], [5.003, 0.852, 5.012], [6.256, 9.019, 11.675], [0.118, 8.02, 9.41], [0.218, 3.897, 7.267], [6.359, 2.275, 10.766], [2.032, 1.265, 11.518], [9.927, 5.966, 5.831], [1.153, 6.205, 7.83], [4.987, 7.412, 10.221], [7.592, 0.254, 5.021], [1.364, 9.182, 12.26], [3.555, 4.084, 7.775], [7.61, 1.373, 10.215], [3.556, 6.448, 12.261], [8.681, 2.18, 13.234], [1.124, 2.499, 10.907], [6.264, 4.364, 6.016], [3.791, 6.344, 10.666], [9.845, 10.413, 9.476], [10.084, 5.691, 10.02], [4.898, 4.13, 8.689], [10.053, 2.032, 10.971], [6.743, 2.852, 5.567], [3.355, 4.049, 6.15], [1.468, 3.862, 11.631], [0.94, 9.397, 7.4], [4.732, 4.597, 5.461], [8.635, 9.6, 5.549], [7.426, 8.484, 9.453], [4.418, 9.911, 22.156], [8.485, 5.469, 17.14], [5.556, 6.399, 18.054], [5.298, 0.865, 17.013], [7.863, 3.719, 16.149], [7.187, 1.165, 23.916], [1.889, 9.91, 21.95], [0.647, 2.912, 23.538], [7.186, 8.168, 23.928], [7.544, 8.221, 16.297], [7.186, 4.66, 23.922], [4.743, 4.666, 23.964], [4.552, 1.23, 18.833], [4.743, 8.16, 23.967], [4.422, 2.914, 22.151], [8.175, 8.33, 20.173], [8.436, 1.117, 20.245], [2.913, 6.085, 18.267], [0.583, 4.495, 20.186], [3.069, 1.154, 20.326], [5.892, 2.912, 23.545], [9.665, 9.911, 22.159], [4.416, 4.625, 17.839], [5.669, 3.265, 18.766], [7.241, 2.847, 19.873], [4.745, 1.164, 23.967], [7.138, 6.42, 21.967], [5.89, 9.911, 23.548], [0.058, 6.54, 18.785], [2.555, 8.182, 20.053], [6.831, 10.359, 16.056], [0.641, 6.412, 23.541], [1.914, 3.004, 19.764], [9.58, 0.918, 18.394], [8.571, 2.853, 18.185], [3.304, 8.162, 22.436], [5.886, 6.413, 23.548], [3.159, 4.622, 20.298], [5.946, 1.244, 20.23], [8.551, 8.164, 22.449], [3.258, 2.74, 18.252], [7.136, 9.913, 21.963], [9.667, 4.689, 18.716], [4.42, 6.414, 22.148], [9.999, 4.666, 23.969], [0.026, 9.576, 18.829], [1.94, 8.165, 23.914], [5.269, 9.546, 19.126], [9.667, 6.416, 22.155], [1.766, 6.201, 19.86], [6.998, 9.953, 19.926], [0.353, 0.306, 13.948], [3.306, 4.663, 22.433], [1.018, 5.076, 14.69], [0.223, 8.15, 14.468], [1.893, 2.914, 21.95], [2.883, 10.279, 18.019], [1.94, 4.659, 23.907], [1.739, 10.081, 19.722], [3.308, 1.162, 22.433], [8.554, 4.664, 22.448], [10.0, 1.164, 23.967], [9.669, 2.916, 22.155], [0.645, 9.91, 23.54], [0.652, 1.424, 19.545], [8.557, 1.163, 22.445], [1.94, 1.16, 23.904], [5.329, 10.051, 14.772], [6.28, 6.563, 16.114], [1.89, 6.418, 21.954], [9.998, 8.16, 23.972], [7.142, 2.918, 21.961], [7.617, 1.724, 15.815], [1.26, 5.774, 12.691], [3.198, 4.436, 16.249], [2.575, 9.371, 14.559], [9.461, 1.297, 14.811], [6.791, 3.421, 11.799], [4.548, 7.518, 15.905], [3.384, 0.563, 15.799], [0.769, 3.72, 17.775], [9.002, 8.001, 18.162], [8.338, 4.526, 20.238], [6.49, 7.058, 14.118], [3.99, 8.039, 18.076], [7.871, 10.228, 18.037], [8.258, 10.199, 14.534], [10.092, 0.658, 16.529], [1.481, 3.787, 15.948], [9.813, 3.1, 15.509], [5.956, 4.53, 16.333], [8.521, 8.073, 13.998], [2.001, 2.18, 15.235], [4.542, 8.173, 13.784]]}, "notes_on_the_results": {"known_limit": "Where our DFT code holds a lanthanide's 4f shell in the core, it uses pslibrary's PAW files with an added f projector. That projector was set by agreement with VASP, so a repeat in VASP isn't wholly independent. "}, "run_times": ["melt and quench of 2 cells with the learned potential PET-MAD, 64 runs (166 atoms): 3,091 to 5,809 s each on 4 vCPUs (AMD EPYC, Intel Xeon).", "r²SCAN relaxation in our DFT code, 128 runs (166 atoms): 147 to 1,119 s each on 16 vCPUs (AMD EPYC, Intel Xeon).", "HSE06 single point in our DFT code, 4 runs (166 atoms): 480 to 665 s each on 16 vCPUs (AMD EPYC)."]}